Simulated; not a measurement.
{"property": "hyperfine couplings of a paramagnetic defect, as ESR and ENDOR would see them", "host": "wurtzite AlN", "formula": "AlN", "defect": "Li on a site of Al next to Y on a site of Al", "symbol": "Li_Al–Y_Al", "charge": -1, "spin_S": "1/2", "method": "Every coupling is calculated by DFT, and not measured, in the plane-wave PAW program VASP 6.6.1 (a patched build), with the tensors as in Szász, Hornos, Marsman and Gali (Phys. Rev. B 88, 075202). Each is under its method's name: the screened hybrid HSE06; DD-PBE0, an unscreened hybrid with a share of 1/ε∞ = 0.236 of exact exchange (with ε∞ from r²SCAN in our DFT code); the meta-GGA r²SCAN; or the GGA PBEsol. With less exact exchange a trapped carrier tends to spread further. The cell has 160 sites, on r²SCAN's lattice from our DFT code, with the Γ point alone, a cutoff of 435 eV and the PAW files Al_GW, Li_sv_GW, N and Y_sv. The starting structure and the spin came from an earlier search over sites, shapes and spins, in r²SCAN and HSE06 in our DFT code. HSE06 relaxed it at that spin, aiming at forces under 0.05 eV/Å. Each method was then made self-consistent at that one structure and spin, from HSE06's orbitals. To show the one k-point's error, which is probably smaller in the hybrids, PBEsol was also run on a 2×2×2 Monkhorst–Pack mesh. The contact term includes VASP's perturbative term for the core's polarisation at N, which VASP finds with a GGA's potential in every method. It leaves out the frozen core's polarisation at Al and Y. The calculation is scalar-relativistic, with no spin–orbit coupling, and so has no g shift and no orbital term. It has no vibrations either. Nuclear spins, moments and abundances are from EasySpin's table, after Stone (IAEA INDC(NDS)-0658 and 0650).", "lab_check": "For nuclei other than transition-metal guests' own, the method passed its check against 73 measured couplings of 45 centres: HSE06's median error in a coupling's size was 7%, with 65 within 30%. DD-PBE0's was 7%, r²SCAN's 10% and PBEsol's 19%. HSE06's median error in 16 measured quadrupole couplings' sizes was 8%, and 58 of 71 centres had the point group of their source's model. Signs weren't checked, and many of the measured values were read from abstracts or from others' tables. Another 8 measured centres have no finished calculation.", "known_error": "In tests in HSE06 on a few centres, the largest coupling of the atom with the most spin changed by up to 7% in a cell twice as large (5 centres, in SiC, AlN, Si₃N₄ and HfO₂), by up to 3% with a higher cutoff and finer grids (9 centres), and by under 1% when relaxed further (10). In the first two of those tests, weaker couplings changed by up to 11% and 6%. All of those were at the Γ point. For five more centres in smaller cells of InGaZnO₄, In₂O₃ and ZnO, three of them at a mean-value point, the higher cutoff and finer grids changed none by over 4%. In narrower gaps the spin reaches further, and the errors are larger: for Se⁺ in Si, in PBEsol, 512 sites on a mesh changed the nearest Si's coupling by about 20%, and a weaker one by over a factor of two. Each PAW file was tested on a few small radicals or free ions, against all-electron X2C in PySCF in the same functional, with the coupling's operator by our own code. Each isotope below has VASP's error in a for the worst test with s-like spin, and for the worst with pure p or d spin, whose a comes from polarisation alone, where there was such a test. Those errors are percentages of the all-electron HSE06 value, and a positive one lies on the side away from zero. With p or d spin, much of r²SCAN's and PBEsol's difference from HSE06 in a is this error in the core's treatment, so b and the atoms' spins compare the functionals more fairly. The field gradients weren't tested in that way. Quadrupole couplings of B, Zn, Ga, Ge and In may be somewhat off. Searching 61 defects again, with three times the random moves, found a lower state at 7 of their 183 stable charges (4%).", "definitions": "Couplings are for H = S·A·I, with the state's whole spin S, and include the sign of the isotope's magnetic moment. The isotropic part a is the contact term. The axial part b is half of the dipolar principal value of largest size, so an axial tensor has a + 2b along its axis and a − b across it. At g = 2, 28.0 MHz splits a line by 1 mT. Vzz is the electric field gradient's principal value of largest size, and η is |Vxx − Vyy|/|Vzz|. In the methods other than HSE06, b and Vzz are from the principal values whose axes lie nearest to HSE06's. An atom's spin is the net spin, in electrons, of all the space that is nearer to it than to any other atom, so a vacancy's is shared among its neighbours. The parts by angular momentum are those within its PAW sphere, which misses much of a diffuse orbital and can take in some of a neighbour's. Places are in Å from the defect's middle. They and the axes are in the Cartesian frame of the primitive cell below. A small v is a vacancy.", "notes": ["The quadrupole coupling of Al may be somewhat too small, through its PAW file.", "The quadrupole coupling of Li may be somewhat too large. "], "structure_in_HSE06": {"in_words": "One Li lies on a 4-fold site of Al, with 4 N at 1.95 to 2.18 Å. One Y lies on a 4-fold site of Al, with 5 N at 2.15 to 2.70 Å. Those two atoms are 3.01 Å apart.", "atoms_as_element_x_y_z_spin": ["Li 0.00 -0.89 -1.22 0.01", "Y 0.00 0.89 1.22 0.02", "N -1.67 -1.81 -1.59 0.06", "N 1.67 -1.82 -1.59 0.06", "N 0.00 1.11 -1.48 0.00", "N -1.79 2.00 0.81 0.01", "N 1.80 1.99 0.81 0.01", "N 0.00 -1.26 0.94 0.72", "N 0.00 0.94 3.49 0.00"]}, "spin_on_all_atoms_by_element": {"HSE06": {"Al": 0.01, "Li": 0.01, "N": 0.96, "Y": 0.02}, "DD-PBE0": {"Al": 0.01, "Li": 0.01, "N": 0.96, "Y": 0.02}, "r²SCAN": {"Al": 0.01, "Li": 0.01, "N": 0.96, "Y": 0.02}, "PBEsol": {"Al": 0.03, "Li": 0.02, "N": 0.94, "Y": 0.02}, "PBEsol on the mesh": {"Al": 0.02, "Li": 0.02, "N": 0.94, "Y": 0.02}}, "isotopes": {"⁸⁹Y": {"I": "1/2", "γ/2π_MHz/T": -2.095, "natural_abundance_percent": 100.0, "tests_on_radicals": {"with pure d spin": "none", "with s-like spin": {"all_electron_a_in_HSE06_MHz": -782, "VASP's_error_percent": {"HSE06": 3, "r²SCAN": 4, "PBEsol": 3}}, "VASP's_error_in_b_in_HSE06_percent": 8}}, "⁷Li": {"I": "3/2", "γ/2π_MHz/T": 16.548, "Q_barn": -0.04, "natural_abundance_percent": 92.41, "tests_on_radicals": {"with s-like spin": {"all_electron_a_in_HSE06_MHz": 385, "VASP's_error_percent": {"HSE06": -5, "r²SCAN": -7, "PBEsol": -4}}}}, "¹⁴N": {"I": "1", "γ/2π_MHz/T": 3.078, "Q_barn": 0.02044, "natural_abundance_percent": 99.632, "tests_on_radicals": {"with s-like spin": {"all_electron_a_in_HSE06_MHz": 127, "VASP's_error_percent": {"HSE06": 2, "r²SCAN": 13, "PBEsol": 5}}, "with pure p spin": {"all_electron_a_in_HSE06_MHz": 26.2, "VASP's_error_percent": {"HSE06": 6, "r²SCAN": 67, "PBEsol": 22}}, "VASP's_error_in_b_in_HSE06_percent": 3}}, "²⁷Al": {"I": "5/2", "γ/2π_MHz/T": 11.103, "Q_barn": 0.1466, "natural_abundance_percent": 100.0, "tests_on_radicals": {"with s-like spin": {"all_electron_a_in_HSE06_MHz": 640, "VASP's_error_percent": {"HSE06": -1, "r²SCAN": -5, "PBEsol": 0}}, "with pure p spin": {"all_electron_a_in_HSE06_MHz": -118, "VASP's_error_percent": {"HSE06": 4, "r²SCAN": 11, "PBEsol": -4}}, "VASP's_error_in_b_in_HSE06_percent": 0}}}, "about_the_shells": "No symmetry was imposed on the runs. The approximate point group has those of the crystal's operations that keep the nearby atoms within 0.07 Å (0.2 Å in a flexible network, if its bonds match), and the main spins and their couplings within 15%, in HSE06 or on a mesh if one was run. Spins and tensors are averaged over it, since the supercell and its k-point often have less symmetry than the defect. Where they split like nuclei by more than that, the group found is too low. A shell is the nuclei of one element that lie about as far from the defect's middle and whose principal values match within about 5% of the largest, by symmetry or by chance. Its values are their mean, and its place, neighbours and axis are those of one of them. Only the defect's own atoms, those with the most spin and the most strongly coupled are given, and none that lies nearly as close to the defect's image in the next cell. The values are for one frozen structure, whose spin can be gathered on fewer atoms than ESR finds. A real centre that hops or tunnels between like distortions shows their average, and one on another of the host's sites may differ.", "approximate_point_group": "Cs", "shells": [{"nucleus": "⁸⁹Y", "count": 1, "role": "the defect's own", "place_Å": "0.00 0.89 1.22", "from_the_nearest_atom_with_the_most_spin_Å": 2.16, "neighbours": "5 N at 2.15 to 2.70 Å", "spin_on_each_atom": {"HSE06": 0.021, "DD-PBE0": 0.021, "r²SCAN": 0.018, "PBEsol": 0.019, "PBEsol on the mesh": 0.02}, "spin_in_its_sphere_in_HSE06": {"s": 0.001, "p": 0.024, "d": 0.023, "f": 0.006}, "isotropic_a_MHz": {"HSE06": -8.37, "DD-PBE0": -8.19, "r²SCAN": -6.5, "PBEsol": -0.26, "PBEsol on the mesh": 0.69}, "axial_b_MHz": {"HSE06": -5.78, "DD-PBE0": -5.77, "r²SCAN": -5.86, "PBEsol": -5.06, "PBEsol on the mesh": -5.43}, "principal_values_in_HSE06_MHz": [-19.9, -2.86, -2.32], "axis_of_b_in_HSE06": "0.00 0.96 -0.27"}, {"nucleus": "⁷Li", "count": 1, "role": "the defect's own", "place_Å": "0.00 -0.89 -1.22", "from_the_nearest_atom_with_the_most_spin_Å": 2.18, "neighbours": "4 N at 1.95 to 2.18 Å", "spin_on_each_atom": {"HSE06": 0.012, "DD-PBE0": 0.012, "r²SCAN": 0.011, "PBEsol": 0.015, "PBEsol on the mesh": 0.016}, "spin_in_its_sphere_in_HSE06": {"s": -0.001, "p": 0.001}, "isotropic_a_MHz": {"HSE06": -6.77, "DD-PBE0": -6.71, "PBEsol": 0.82, "PBEsol on the mesh": 1.12}, "axial_b_MHz": {"HSE06": 2.55, "DD-PBE0": 2.53, "r²SCAN": 2.13, "PBEsol": 1.45, "PBEsol on the mesh": 1.39}, "principal_values_in_HSE06_MHz": [-9.64, -9.0, -1.67], "axis_of_b_in_HSE06": "0.00 -0.21 0.98", "quadrupole_coupling_eQVzz/h_MHz": {"HSE06": -0.33, "DD-PBE0": -0.33, "r²SCAN": -0.31, "PBEsol": -0.27, "PBEsol on the mesh": -0.27}, "η_in_HSE06": 0.26}, {"nucleus": "¹⁴N", "count": 1, "role": "the one with the most spin in HSE06", "place_Å": "0.00 -1.26 0.94", "neighbours": "2 Al at 1.84 Å, 1 Y at 2.16 Å and 1 Li at 2.18 Å", "spin_on_each_atom": {"HSE06": 0.72, "DD-PBE0": 0.715, "r²SCAN": 0.651, "PBEsol": 0.517, "PBEsol on the mesh": 0.511}, "spin_in_its_sphere_in_HSE06": {"s": 0.018, "p": 0.467}, "isotropic_a_MHz": {"HSE06": 25.9, "DD-PBE0": 25.2, "r²SCAN": 42.9, "PBEsol": 18.0, "PBEsol on the mesh": 17.6}, "core's_part_of_a_in_HSE06_MHz": -32.5, "axial_b_MHz": {"HSE06": 33.0, "DD-PBE0": 32.9, "r²SCAN": 30.6, "PBEsol": 23.5, "PBEsol on the mesh": 23.2}, "principal_values_in_HSE06_MHz": [91.9, -7.43, -6.87], "axis_of_b_in_HSE06": "0.00 0.49 0.87", "quadrupole_coupling_eQVzz/h_MHz": {"HSE06": 5.84, "DD-PBE0": 5.82, "r²SCAN": 5.28, "PBEsol": 4.21, "PBEsol on the mesh": 4.11}, "η_in_HSE06": 0.29}, {"nucleus": "²⁷Al", "count": 2, "place_Å": "1.64 -1.87 1.49", "from_the_nearest_atom_with_the_most_spin_Å": 1.84, "neighbours": "4 N at 1.84 to 1.91 Å", "spin_on_each_atom": {"HSE06": -0.001, "DD-PBE0": -0.001, "r²SCAN": -0.003, "PBEsol": 0.0, "PBEsol on the mesh": 0.0}, "spin_in_its_sphere_in_HSE06": {"s": -0.003, "p": -0.006, "d": 0.004}, "isotropic_a_MHz": {"HSE06": -25.6, "DD-PBE0": -25.4, "r²SCAN": -24.5, "PBEsol": -17.6, "PBEsol on the mesh": -17.6}, "axial_b_MHz": {"HSE06": 0.87, "DD-PBE0": 0.87, "r²SCAN": 0.62, "PBEsol": 0.66, "PBEsol on the mesh": 0.65}, "principal_values_in_HSE06_MHz": [-26.7, -26.3, -23.9], "axis_of_b_in_HSE06": "0.92 -0.35 0.19", "quadrupole_coupling_eQVzz/h_MHz": {"HSE06": 4.83, "DD-PBE0": 4.84, "r²SCAN": 4.77, "PBEsol": 4.88, "PBEsol on the mesh": 4.79}, "η_in_HSE06": 0.82}, {"nucleus": "¹⁴N", "count": 2, "place_Å": "-1.67 -1.81 -1.59", "from_the_nearest_atom_with_the_most_spin_Å": 3.08, "neighbours": "3 Al at 1.82 to 1.84 Å and 1 Li at 1.95 Å", "spin_on_each_atom": {"HSE06": 0.061, "DD-PBE0": 0.062, "r²SCAN": 0.083, "PBEsol": 0.112, "PBEsol on the mesh": 0.113}, "spin_in_its_sphere_in_HSE06": {"s": 0.003, "p": 0.044}, "isotropic_a_MHz": {"HSE06": 5.53, "DD-PBE0": 5.45, "r²SCAN": 7.63, "PBEsol": 5.46, "PBEsol on the mesh": 5.13}, "core's_part_of_a_in_HSE06_MHz": -3.08, "axial_b_MHz": {"HSE06": 3.27, "DD-PBE0": 3.31, "r²SCAN": 4.25, "PBEsol": 5.39, "PBEsol on the mesh": 5.42}, "principal_values_in_HSE06_MHz": [12.1, 2.27, 2.27], "axis_of_b_in_HSE06": "0.64 0.29 0.71", "quadrupole_coupling_eQVzz/h_MHz": {"HSE06": -0.54, "DD-PBE0": -0.54, "r²SCAN": -0.46, "PBEsol": -0.41, "PBEsol on the mesh": -0.35}, "η_in_HSE06": 0.94}, {"nucleus": "¹⁴N", "count": 2, "place_Å": "1.56 -1.75 3.39", "from_the_nearest_atom_with_the_most_spin_Å": 2.95, "neighbours": "4 Al at 1.89 to 1.91 Å", "spin_on_each_atom": {"HSE06": 0.029, "DD-PBE0": 0.029, "r²SCAN": 0.031, "PBEsol": 0.032, "PBEsol on the mesh": 0.031}, "spin_in_its_sphere_in_HSE06": {"s": 0.001, "p": 0.022}, "isotropic_a_MHz": {"HSE06": 2.89, "DD-PBE0": 2.86, "r²SCAN": 3.33, "PBEsol": 2.02, "PBEsol on the mesh": 1.94}, "core's_part_of_a_in_HSE06_MHz": -1.57, "axial_b_MHz": {"HSE06": 1.73, "DD-PBE0": 1.74, "r²SCAN": 1.81, "PBEsol": 1.74, "PBEsol on the mesh": 1.67}, "principal_values_in_HSE06_MHz": [6.36, 1.17, 1.14], "axis_of_b_in_HSE06": "0.49 -0.30 0.82", "quadrupole_coupling_eQVzz/h_MHz": {"HSE06": -0.16, "DD-PBE0": -0.16, "r²SCAN": -0.16, "PBEsol": -0.16, "PBEsol on the mesh": -0.14}, "η_in_HSE06": 0.46}, {"nucleus": "²⁷Al", "count": 1, "place_Å": "0.00 -0.86 4.00", "from_the_nearest_atom_with_the_most_spin_Å": 3.09, "neighbours": "4 N at 1.87 to 1.90 Å", "spin_on_each_atom": {"HSE06": -0.001, "DD-PBE0": -0.001, "r²SCAN": -0.001, "PBEsol": 0.0, "PBEsol on the mesh": 0.001}, "spin_in_its_sphere_in_HSE06": {"p": -0.001}, "isotropic_a_MHz": {"HSE06": 3.43, "DD-PBE0": 3.52, "r²SCAN": 3.41, "PBEsol": 3.58, "PBEsol on the mesh": 3.18}, "axial_b_MHz": {"HSE06": 0.4, "DD-PBE0": 0.4, "r²SCAN": 0.35, "PBEsol": 0.38, "PBEsol on the mesh": 0.38}, "principal_values_in_HSE06_MHz": [4.24, 3.04, 3.02], "axis_of_b_in_HSE06": "0.00 0.09 1.00", "quadrupole_coupling_eQVzz/h_MHz": {"HSE06": -1.7, "DD-PBE0": -1.7, "r²SCAN": -1.69, "PBEsol": -1.7, "PBEsol on the mesh": -1.77}, "η_in_HSE06": 0.08}, {"nucleus": "²⁷Al", "count": 2, "place_Å": "-1.56 -1.74 -3.43", "from_the_nearest_atom_with_the_most_spin_Å": 4.67, "neighbours": "4 N at 1.84 to 1.91 Å", "spin_on_each_atom": {"HSE06": 0.003, "DD-PBE0": 0.003, "r²SCAN": 0.004, "PBEsol": 0.005, "PBEsol on the mesh": 0.005}, "spin_in_its_sphere_in_HSE06": {"p": 0.001, "d": 0.001}, "isotropic_a_MHz": {"HSE06": 1.66, "DD-PBE0": 1.8, "r²SCAN": 1.64, "PBEsol": 1.37, "PBEsol on the mesh": 1.53}, "axial_b_MHz": {"HSE06": 0.97, "DD-PBE0": 0.99, "r²SCAN": 1.16, "PBEsol": 1.45, "PBEsol on the mesh": 1.35}, "principal_values_in_HSE06_MHz": [3.6, 0.77, 0.61], "axis_of_b_in_HSE06": "-0.17 -0.09 0.98", "quadrupole_coupling_eQVzz/h_MHz": {"HSE06": -3.85, "DD-PBE0": -3.83, "r²SCAN": -3.55, "PBEsol": -3.37, "PBEsol on the mesh": -3.44}, "η_in_HSE06": 0.26}], "agreement_between_methods": {"about": "Each is against HSE06. The overlap is 1 − Σ|s − s′|/Σ(|s| + |s′|) over all atoms, and is 1 where their spins are the same. The counts and the mean are over the shells above that have a principal value of 5 MHz or more in HSE06, and the mean is of the changes' sizes, in the principal value whose axis lies nearest to that of HSE06's largest. DD-PBE0 has nearly HSE06's share of exact exchange in this host, so their agreement is little test.", "DD-PBE0": {"overlap_of_the_atoms'_spins": 1.0, "shells_with_the_same_sign_of_a": "6 of 6", "same_strongest_shell": true, "mean_change_in_the_largest_principal_value_percent": 1}, "r²SCAN": {"overlap_of_the_atoms'_spins": 0.93, "shells_with_the_same_sign_of_a": "5 of 5", "same_strongest_shell": true, "mean_change_in_the_largest_principal_value_percent": 14}, "PBEsol": {"overlap_of_the_atoms'_spins": 0.8, "shells_with_the_same_sign_of_a": "5 of 6", "same_strongest_shell": true, "mean_change_in_the_largest_principal_value_percent": 41}}, "host_crystal": {"space_group": "P6_3mc", "primitive_cell_Å": ["3.1071 0.0000 0.0000", "-1.5536 2.6908 0.0000", "0.0000 0.0000 4.9789"], "supercell_matrix": [[-4, 0, 0], [1, -2, 2], [2, 5, 0]], "nearest_image_Å": 12.4}, "run_times": ["a rough start in PBEsol or PBEsol+U, an HSE06 relaxation, and the couplings in HSE06 and then in the three other methods, and in PBEsol on a mesh, in VASP (160 atoms): 3,840 s on 16 vCPUs (AMD EPYC)."]}